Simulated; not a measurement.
{"formula": "CsSnI3", "space_group": "Pnma", "property": "relaxed structure and ground state", "method": {"name": "AM05", "program": "VASP 6.6.1", "in_general": "The crystal is relaxed with density functional theory in VASP, a plane-wave PAW code, using AM05, a GGA functional, with spin. DFT starts from a learned potential's guess (PET-MAD or PET-OMat) where that lies near the starting structure, and from the starting structure too where the guess goes far. A few collinear magnetic orders are tried wherever a moment survives, and the relaxation keeps the starting symmetry unless such an order lowers it. All this is at 0 K, for perfectly ordered crystals, without zero-point energy, spin–orbit coupling, a Hubbard U or long-range dispersion forces. VASP gives the energies, forces and stresses, and our own optimiser moves the atoms and the cell, with the stress corrected for the finite cutoff.", "caveats": ["Spin–orbit coupling, which is left out, may narrow this gap. In our tests on 207 iodides, pooled over methods from PBE and r²SCAN to hybrids and G₀W₀, it took 0.2 eV off the gap in the median, and up to 0.5.", "Two forms have this group. This is the yellow one, and the black perovskite is calculated apart."]}, "structure": {"cell": {"a": 10.767, "b": 4.752, "c": 17.891}, "sites": [["Cs", "4c", 0.0727, 0.25, 0.1722], ["Sn", "4c", 0.3399, 0.25, 0.941], ["I", "4c", 0.2128, 0.25, 0.7906], ["I", "4c", 0.3328, 0.25, 0.5002], ["I", "4c", 0.4773, 0.25, 0.1091]], "relaxed_in": "AM05", "starting_structure": "a measured one from the Crystallography Open Database", "before_relaxation": {"space_group": "Pnma", "cell": {"a": 10.349, "b": 4.763, "c": 17.684}, "sites": [["Cs", "4c", 0.0862, 0.25, 0.1696], ["Sn", "4c", 0.343, 0.25, 0.937], ["I", "4c", 0.204, 0.25, 0.7913], ["I", "4c", 0.3334, 0.25, 0.4993], ["I", "4c", 0.4694, 0.25, 0.1182]]}}, "values": {"volume_Å3_per_atom": 45.77, "density_g_per_cm3": 4.59, "formation_energy_eV_per_atom": -0.926, "band_gap_eV": 2.03, "least_direct_gap_eV": 2.13, "magnetic_order": "none"}, "measured": ["Measured at 300 K: a = 10.349 Å, b = 4.763 Å and c = 17.684 Å (Chung et al., Journal of the American Chemical Society, 2012; COD 4117956). The relaxed volume is 5.0% larger. In the measured cell, the relaxed fractional coordinates put every atom within 0.19 Å of its measured place."], "notes_on_the_results": {"notes": ["Relaxed CsSnI₃: space group Pnma, 20 atoms in the primitive cell, 45.77 Å³ per atom, 4.59 g/cm³", "Neighbours: Cs has 9 I at 3.93 to 4.50 Å. Sn has 6 I at 3.02 to 3.35 Å [SnI₆ octahedron, uneven bonds, angles 84 to 96°]. I1 has 1 Sn at 3.02 Å and 4 Cs (2 at 3.93 and 2 at 3.94 Å). I2 has 2 Sn at 3.20 Å (96° apart) and 3 Cs at 4.02 Å. I3 has 3 Sn (2 at 3.21 and 1 at 3.35 Å) and 2 Cs at 4.04 and 4.50 Å.", "Formation energy: −0.926 eV per atom, from bcc Cs (space group Im-3m), grey Sn (space group Fd-3m) and solid I₂ (space group Cmce).", "Magnetism: no moments survive from a start with parallel spins.", "Band gap (AM05): 2.03 eV, indirect, from a point near k = (0, 0.2, 0) to the zone-boundary point k = (0.5, 0, 0.5). The least direct gap is 2.13 eV, at a point near k = (0.41, 0, 0). Spin–orbit coupling, which is left out, may narrow this gap. In our tests on 207 iodides, pooled over methods from PBE and r²SCAN to hybrids and G₀W₀, it took 0.2 eV off the gap in the median, and up to 0.5. Here k is in the reciprocal axes of the conventional cell."]}, "run_times": {"this_calculation": ["VASP, AM05 single point (20 atoms, 6 k-points, spin-polarised, light settings): 75 s on 32 vCPUs (AMD EPYC).", "The learned potential PET-OMat, finite-difference Hessian to precondition DFT's relaxation, 2 runs (20 atoms): 11 to 12 s each on 4 vCPUs (Intel Xeon).", "VASP, AM05 relaxation, 2 runs (20 atoms): 6.5 min (6 k-points, 6 steps) and 7.5 min (30 k-points, 3 steps) on 32 vCPUs (AMD EPYC).", "VASP, AM05 single point with band energies (20 atoms, 12 k-points, bands at 82 k-points): 10 min on 32 vCPUs (AMD EPYC).", "Together these used 14 vCPU-hours."]}}